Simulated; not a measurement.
{"material": "amorphous Ge₂₅Sb₁₆Se₅₉", "family": "infrared chalcogenide glasses", "design": {"base": "Se", "second": "Sb", "second_percent": 16, "third": "Ge", "third_percent": 25, "fourth": null, "fourth_percent": 0}, "nominal_atomic_percent": {"Ge": 25.0, "Sb": 16.0, "Se": 59.0}, "method": "One cell of this glass, which learned potentials quenched from the melt and DFT then relaxed. One cell's values scatter about the glass's. The melts were cooled under a load, which was chosen to bring six trial glasses near their measured densities. So fast a quench leaves more disorder than a real glass has, and the composition may really crystallise or unmix. VASP then calculated the cells in r²SCAN+rVV10 at one k-point, without spin. A cell counts as relaxed if no force is over 0.15 eV/Å. A learned potential proposes how the ions follow a strain or a field, and directions in which it slides are pinned. That can leave one cell's modulus a fifth too high. The moduli are Voigt's averages, an upper bound. Neighbours are counted within 0.4 Å of the sum of their covalent radii but not across four-membered rings, and their means are over the atoms. The mean bond length averages each kind of bond's median. The formation energy is from the elements' crystals and molecules, whose runs had their own cutoff and k-meshes, with no correction. The electrons' responses are plain r²SCAN's. The spectrum is of independent electrons on a finer mesh, with the empty bands raised by HSE06's shift. Tauc's line is fitted where α is 100,000 to 400,000 per cm. The index is at 1550 nm, from that spectrum alone. The index leaves out the defects' absorption, below the Tauc gap or under 0.25 eV in r²SCAN. A nearly gapless cell's index can be a fifth from the others'.", "check_against_measurements": {"summary": "Against measurements on chalcogenide films and glasses, this method's mean error, and its root-mean-square error in a change, were: density 3% low and 4% (32 cases, and 1 with no value); Young's modulus 14% low and 20% (32 cases); index 7% high and 11% (18 cases); dielectric constant κ 4% high and 24% (8 cases, and 2 with no value); Tauc gap 22% low and 29% (27 cases). Over amorphous materials of all sorts, they were 1% high and 2% for 50 bond lengths, and 1% high and 13% for 53 coordination numbers. Between like materials the Tauc gap did no better than predicting no change. There were too few cases to judge dielectric constant κ. No formation energy or thermal conductivity was compared.", "properties": {"density": {"bar": "met", "least_change_taken_as_resolved": "10%"}, "Young's modulus": {"bar": "missed, with an error in a change of 20%, against a bar of 13% and 44% for predicting no change", "least_change_taken_as_resolved": "22%"}, "refractive index": {"bar": "missed, with an error in a change of 11%, against a bar of 3.5% and 22% for predicting no change", "least_change_taken_as_resolved": "13%"}, "mean bond length": {"bar": "missed, with an error in a change of 2.7% among films, against a bar of 2% and 22% for predicting no change", "least_change_taken_as_resolved": "4%"}, "mean coordination number": {"bar": "missed, with an error in a change of 13% (15% among films), against a bar of 10% and 69% for predicting no change", "least_change_taken_as_resolved": "17%"}}, "failed": {"Tauc gap, between like materials": "an error in a change of 29%, against a bar of 9% and 24% for predicting no change"}}, "atoms_in_the_cell": {"Ge": 25, "Sb": 16, "Se": 59}, "density_g_per_cm3": 4.683, "youngs_modulus_gpa": 19.34, "mean_coordination": 2.68, "mean_bond_length_angstrom": 2.486, "formation_energy_ev_per_atom": -0.175, "bulk_modulus_gpa": 14.605, "shear_modulus_gpa": 7.559, "failures": [], "structure_from_the_learned_potential": {"cubic_cell_side_angstrom": 14.322, "positions_angstrom": {"Ge": [[1.547, 2.972, 4.317], [11.557, 1.439, 5.113], [8.853, 13.477, 3.527], [10.392, 5.881, 5.217], [7.928, 14.14, 6.789], [6.83, 12.583, 1.023], [2.525, 4.058, 7.468], [13.618, 13.249, 11.351], [1.011, 6.48, 13.55], [6.398, 7.935, 9.112], [8.903, 0.637, 14.131], [13.243, 8.231, 5.338], [1.824, 10.398, 5.764], [14.071, 1.491, 2.252], [0.676, 8.896, 2.258], [3.451, 6.486, 5.244], [5.768, 3.136, 12.865], [11.71, 6.861, 12.742], [4.464, 8.363, 6.676], [9.465, 3.054, 7.175], [11.582, 1.019, 2.362], [7.442, 6.546, 2.848], [4.906, 11.837, 12.158], [11.166, 0.435, 8.671], [1.732, 13.781, 11.451]], "Sb": [[3.416, 5.965, 10.747], [9.483, 5.659, 9.879], [10.055, 8.445, 10.282], [6.647, 1.144, 9.962], [12.875, 11.431, 7.11], [13.891, 12.473, 2.534], [3.995, 4.622, 0.849], [8.246, 11.186, 8.385], [9.237, 9.43, 12.897], [1.981, 10.118, 12.528], [10.361, 12.06, 12.357], [6.738, 9.823, 2.963], [3.893, 0.563, 6.142], [2.612, 12.843, 9.133], [13.636, 2.164, 10.725], [10.232, 4.75, 1.683]], "Se": [[13.684, 7.192, 3.263], [4.036, 8.25, 9.166], [0.845, 4.6, 5.877], [12.104, 10.255, 4.889], [7.247, 9.771, 10.376], [9.716, 5.589, 12.522], [2.221, 7.659, 0.888], [4.027, 10.752, 6.486], [4.965, 11.44, 1.851], [6.935, 12.893, 4.951], [11.711, 13.184, 1.273], [11.189, 13.355, 6.492], [1.444, 5.04, 9.342], [9.488, 7.524, 3.764], [13.236, 5.421, 13.848], [12.482, 7.474, 10.588], [6.053, 1.545, 7.282], [0.75, 12.456, 6.045], [4.521, 9.539, 12.566], [13.963, 10.49, 0.857], [0.726, 8.586, 6.875], [2.414, 9.882, 3.518], [3.826, 2.329, 4.219], [7.31, 8.114, 1.035], [2.272, 4.54, 13.141], [6.991, 12.708, 12.975], [9.231, 12.878, 10.096], [1.476, 10.654, 9.968], [8.714, 11.376, 1.894], [0.931, 3.623, 2.131], [5.248, 7.031, 3.554], [13.753, 0.006, 9.084], [1.336, 7.615, 11.455], [0.123, 1.113, 4.661], [1.14, 14.128, 1.288], [12.226, 0.631, 12.283], [8.919, 1.667, 5.297], [4.59, 4.981, 6.901], [8.603, 5.194, 6.605], [5.066, 12.513, 9.889], [7.946, 2.274, 12.525], [6.891, 5.798, 9.979], [6.9, 8.39, 6.847], [5.873, 5.416, 13.526], [10.307, 9.642, 7.985], [12.049, 6.703, 6.71], [3.013, 12.841, 13.271], [2.375, 1.715, 7.889], [11.807, 2.839, 7.442], [8.822, 2.564, 9.405], [11.529, 4.192, 3.921], [4.521, 2.141, 0.289], [11.338, 8.663, 14.193], [1.565, 1.763, 11.89], [10.697, 2.421, 0.51], [7.302, 0.489, 1.819], [4.782, 2.83, 10.705], [7.812, 4.252, 2.45], [12.587, 11.142, 11.331]]}}, "structure_relaxed_by_dft": {"cubic_cell_side_angstrom": 14.401, "positions_angstrom": {"Ge": [[1.643, 2.828, 4.446], [11.683, 1.843, 5.095], [9.009, 13.539, 3.644], [10.386, 6.036, 5.34], [8.046, 14.24, 6.758], [7.125, 12.653, 1.013], [2.693, 4.001, 7.613], [13.645, 13.276, 11.357], [0.947, 6.444, 13.614], [6.438, 8.063, 9.156], [9.116, 0.425, 14.08], [13.253, 8.314, 5.334], [1.628, 10.503, 5.844], [14.255, 1.533, 2.248], [0.401, 9.027, 2.223], [3.515, 6.338, 5.273], [5.933, 3.115, 12.955], [11.79, 6.647, 12.685], [4.341, 8.322, 6.697], [9.497, 3.171, 7.326], [11.751, 1.347, 2.436], [7.495, 6.643, 2.93], [5.094, 11.484, 12.458], [11.251, 0.586, 8.609], [1.703, 13.689, 11.578]], "Sb": [[3.433, 6.277, 10.93], [9.578, 5.908, 9.928], [10.331, 8.686, 9.983], [6.751, 1.053, 10.154], [12.16, 11.381, 7.149], [14.054, 12.589, 2.672], [4.153, 4.702, 0.847], [7.947, 11.615, 8.313], [9.386, 9.183, 12.664], [1.93, 10.016, 12.542], [10.405, 11.899, 12.328], [6.803, 9.948, 3.05], [4.012, 0.415, 6.344], [2.685, 12.772, 9.27], [13.738, 2.159, 10.998], [10.379, 4.97, 1.711]], "Se": [[13.642, 7.229, 3.266], [4.05, 8.401, 9.204], [0.969, 4.46, 6.02], [12.247, 10.356, 4.719], [7.446, 9.851, 10.345], [9.809, 5.374, 12.533], [1.981, 7.788, 0.88], [3.938, 10.692, 6.354], [5.174, 11.556, 1.746], [6.861, 13.212, 4.896], [11.724, 13.467, 1.652], [11.355, 13.725, 6.348], [1.614, 5.047, 9.424], [9.495, 7.66, 3.864], [13.332, 5.235, 13.867], [12.499, 7.237, 10.516], [6.177, 1.453, 7.448], [0.515, 12.39, 6.506], [4.294, 8.997, 12.558], [13.634, 10.66, 0.96], [0.733, 8.491, 6.773], [2.055, 10.201, 3.456], [3.901, 2.106, 4.354], [7.35, 8.224, 1.135], [2.398, 4.614, 13.272], [7.454, 12.974, 13.132], [9.48, 12.889, 10.062], [1.476, 10.604, 9.969], [8.885, 11.38, 2.096], [1.123, 3.609, 2.262], [5.259, 7.055, 3.602], [13.781, 0.183, 9.176], [1.121, 7.477, 11.441], [0.143, 1.017, 4.684], [1.071, 14.202, 1.175], [12.277, 0.525, 12.43], [8.976, 1.853, 5.381], [4.732, 4.928, 6.921], [8.606, 5.308, 6.706], [5.059, 12.503, 10.164], [8.09, 2.213, 12.585], [6.945, 5.93, 9.987], [6.773, 8.475, 6.852], [6.039, 5.408, 13.571], [9.594, 10.469, 6.77], [11.991, 6.953, 6.818], [2.906, 12.543, 13.328], [2.555, 1.671, 8.088], [11.836, 3.057, 7.681], [8.811, 2.653, 9.536], [11.612, 4.401, 4.037], [4.687, 2.208, 0.35], [11.493, 8.503, 14.079], [1.643, 1.614, 12.035], [10.846, 2.681, 0.588], [7.628, 0.455, 1.803], [4.913, 2.786, 10.83], [7.95, 4.391, 2.457], [12.699, 11.131, 11.288]]}}, "run_times": ["melt and quench on a learned NEP in LAMMPS, and an anneal on PET-MAD-S 1.6, 6 runs (100 atoms): 835 to 987 s each on 4 vCPUs (AMD EPYC, Intel Xeon).", "r²SCAN+rVV10 relaxation in VASP, 6 runs (100 atoms): 847 to 1,457 s each on 16 vCPUs (AMD EPYC, Intel Xeon).", "r²SCAN response to a field in VASP, with no result: 80 s on 16 vCPUs (AMD EPYC).", "r²SCAN+rVV10 elastic constants in VASP, 6 runs (100 atoms): 608 to 1,403 s each on 16 vCPUs (AMD EPYC, Intel Xeon).", "HSE06 levels in VASP, 4 runs (100 atoms): 150 to 222 s each on 16 vCPUs (Intel Xeon).", "r²SCAN optical spectrum in VASP, 4 runs (100 atoms): 374 to 607 s each on 16 vCPUs (AMD EPYC, Intel Xeon).", "r²SCAN response to a field in VASP, 3 runs (100 atoms): 1,102 to 2,375 s each on 16 vCPUs (AMD EPYC, Intel Xeon).", "r²SCAN+rVV10 force constants in VASP, 3 runs (100 atoms): 391 to 845 s each on 16 vCPUs (AMD EPYC, Intel Xeon)."]}